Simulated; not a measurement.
{"formula": "PdIr5S8", "space_group": "F-43m", "property": "relaxed structure and formation energy", "method": {"name": "r²SCAN", "program": "dft", "known_error": "On compounds other than oxides and halides in our tests, it missed measured formation enthalpies by 0.06 eV per atom and volumes by 1.6% on average. Its competing phases and elements may have used any of our builds. Put on one zero, their energies agreed within 0.13 meV per atom in nine of ten, but about one magnetic run in fifty ended in another state."}, "notes": ["A learned potential took the relaxation's first steps, and DFT finished it. No distortion of lower symmetry was looked for, except any that an order of spins or orbitals brings, so the crystal may be unstable against one.", "The values with spin–orbit coupling rest on a further run, with no atom moved. All the others leave it out.", "The hull is built from a list of measured and predicted phases of these elements, in the same method. Most of those were relaxed by a learned potential and then loosely by DFT, which in a few left the potential's cell as it was.", "In our tests the cohesive energies of 22 transition metals missed by 0.4 eV per atom on average, and a compound carries its elements' errors in proportion.", "The states at the Fermi level are averaged over about 0.1 eV.", "A label such as Ir1 counts that element's sites, in the structure's order.", "The formation energy is relative to fcc Pd (ferromagnetic in r²SCAN, unlike the real metal; the moments lower that metal by about 10 meV per Pd atom), fcc Ir and orthorhombic S₈.", "Our list of phases has no other structure of this formula, so none was compared."], "structure": {"cell": {"a": 9.881}, "sites": [["Pd", "4a", 0, 0, 0], ["Ir", "4c", 0.25, 0.25, 0.25], ["Ir", "16e", 0.6263, 0.6263, 0.6263], ["S", "16e", 0.3838, 0.3838, 0.3838], ["S", "16e", 0.8634, 0.8634, 0.8634]], "relaxed_in": "r²SCAN", "before_relaxation": {"source": "a calculated one from the Alexandria database", "space_group": "F-43m", "cell": {"a": 9.949}, "sites": [["Pd", "4a", 0, 0, 0], ["Ir", "4c", 0.25, 0.25, 0.25], ["Ir", "16e", 0.6262, 0.6262, 0.6262], ["S", "16e", 0.3842, 0.3842, 0.3842], ["S", "16e", 0.863, 0.863, 0.863]]}}, "values": {"formation_energy_eV_per_atom": -0.395, "energy_above_hull_meV_per_atom": 92, "cohesive_energy_eV_per_atom": 4.92, "band_gap_eV": 0.0, "states_at_fermi_level_per_eV_per_atom": 0.47, "unenhanced_sommerfeld_coefficient_mJ_per_K2_per_mol_of_atoms": 1.1, "density_g_per_cm3": 9.12, "volume_Å3_per_atom": 17.22, "magnetic_order": "none", "formation_energy_with_spin_orbit_eV_per_atom": -0.396, "band_gap_with_spin_orbit_eV": 0.0, "states_at_fermi_level_with_spin_orbit_per_eV_per_atom": 0.47, "dimensions_of_bonding": 3, "is_polar": false, "nearest_neighbours_Å": {"Ir–S": 2.29, "Pd–S": 2.34}, "neighbours": {"Pd": "4 S at 2.34 Å [PdS₄ tetrahedron]", "Ir1": "4 S at 2.29 Å [IrS₄ tetrahedron]", "Ir2": "6 S (3 at 2.35 and 3 at 2.40 Å) [IrS₆ octahedron, angles 85 to 95°]", "S1": "4 Ir (1 at 2.29 and 3 at 2.40 Å)", "S2": "1 Pd at 2.34 Å and 3 Ir at 2.35 Å"}, "shortest_distances_of_other_pairs_Å": {"Ir–Ir": 3.46}, "lowest_mixture_of_other_formulas": [{"formula": "Ir2S3", "space_group": "Pbcn", "share_of_atoms": 0.833, "formation_energy_eV_per_atom": -0.505, "structure_is_from": "the Materials Project"}, {"formula": "PdS", "space_group": "P4_2/m", "share_of_atoms": 0.143, "formation_energy_eV_per_atom": -0.467, "structure_is_from": "the Materials Project"}, {"formula": "Ir", "share_of_atoms": 0.024}], "energy_above_that_mixture_meV_per_atom": 92}, "notes_on_the_results": {"notes": ["Through its 4 S, Pd shares corners with 12 Ir. Through its 4 S, Ir1 shares corners with 12 Ir (Ir–S–Ir 122°). Through its 6 S, Ir2 shares edges with 6 Ir, and corners with 3 Pd and 3 Ir (Ir–S–Ir 122°).", "No lower state came from starting with parallel or opposed spins."]}, "run_times": {"relaxation_and_ground_state": ["The learned potential PET-MAD, first guess at the structure, which DFT may not use (14 atoms): 10 s on 4 vCPUs (AMD EPYC).", "r²SCAN single point, 14 runs (14 atoms): from 12 s (5×5×5 k-mesh, light settings) to 34 s (7×7×7 k-mesh, spin-polarised) on 4 vCPUs, summing to 5.0 min.", "r²SCAN single point, 4 runs (64 k-points, spin-polarised, light settings): from 17 s (28 atoms) to 3.8 min (56 atoms) on 16 vCPUs, summing to 5.2 min.", "r²SCAN relaxation, 5 runs (14 atoms, spin-polarised): from 16 s (6×6×6 k-mesh, 5 steps) to 66 s (7×7×7 k-mesh, 9 steps) on 16 vCPUs (AMD EPYC), summing to 3.1 min.", "r²SCAN single point (28 atoms, 64 k-points, spin-polarised, light settings): 61 s on 16 vCPUs (AMD EPYC).", "r²SCAN single point with band energies (14 atoms, 192 k-points, bands at 106 k-points): 13 s on 16 vCPUs (AMD EPYC).", "r²SCAN single point with density of states (14 atoms, 75 k-points, 600-point k-mesh for the density of states): 31 s on 4 vCPUs (Intel Xeon).", "r²SCAN+SOC single point with density of states (14 atoms, 75 k-points, 600-point k-mesh for the density of states): 20 s on 16 vCPUs (AMD EPYC).", "Together these used 3.0 vCPU-hours."]}}